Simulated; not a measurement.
{"title": "Selective deposition: Hf(NMe₂)₄ [tetrakis(dimethylamido)hafnium] on a layer of the inhibitor BuPO₃H₂ [butylphosphonic acid] on amorphous Ta₂O₅ with 4.7 OH per nm²", "layer": {"each_molecule_binds_by": "BuPO₃H₂ + OH* → PC₄H₁₀O₃* + H₂O", "molecules_in_the_full_cell": 6, "molecules_per_nm2": 4.7, "note": "The layer is taken as given here, whether or not it would form and last at a process's temperature."}, "notation": "A star marks what is bound to the surface, and an inhibitor's group is written as its formula in square brackets.", "series": [{"series": "Selective deposition: Hf(NMe₂)₄ [tetrakis(dimethylamido)hafnium] on a layer of BuPO₃H₂ [butylphosphonic acid] on each surface", "what_changes": "the surface"}, {"series": "Selective deposition: each precursor on a layer of BuPO₃H₂ [butylphosphonic acid] on amorphous Ta₂O₅ with 4.7 OH per nm²", "what_changes": "the precursor"}, {"series": "Selective deposition: Hf(NMe₂)₄ [tetrakis(dimethylamido)hafnium] on a layer of each inhibitor on amorphous Ta₂O₅ with 4.7 OH per nm²", "what_changes": "the inhibitor"}], "method": {"slab": "The slab was cut from a glass that the learned potential PET-MAD-S 1.6 quenched from the melt, and that r²SCAN+rVV10 relaxed to zero stress. Its lower part is held, and carries three split water molecules. That potential placed the water, and annealed the slab, and r²SCAN+rVV10 then chose among several forms. Learned potentials proposed the layer's packing. For this record DFT relaxed all but the 49 held atoms of the slab's 198 (Ta₂₄P₆C₂₄H₆₆O₇₈), in a periodic cell of 11.13 by 11.42 Å at 92° (1.27 nm²) that is 35 Å high. Those atoms and that height are the full layer's.", "dft": "Plane-wave PAW DFT, with a cutoff of 540 eV (around which the plane waves fade out), the Γ point alone, Gaussian smearing of 0.01 eV and a dipole correction. Each gas is one molecule in a box, at the same cutoff. Structures were converged on r²SCAN+rVV10's own forces, to 0.05 eV/Å, or at worst 0.1, unless a doubt says otherwise, by our optimiser, in which a learned potential only chooses the next point. Each energy is then a single point with a search for lower electronic states, magnetic ones included. The values in HSE06-D3(BJ), optB88-vdW, rev-vdW-DF2 and ωB97M-V are such single points on r²SCAN+rVV10's structures, and not those methods' own minima or saddles.", "search": "The structures were proposed by the potential PET-MAD (PET-MAD-S 1.6, learned from r²SCAN without spin), with D3(BJ) added. For binding, the whole precursor was dropped on the layer from up to 24 starts, and the lowest were briefly annealed with the layer. A reaction's own start counts as bound too, unless the potential's way in to it has a hump that would hinder it. A lower start behind such a hump is noted, or listed as a reaction if it binds by over 1.8 eV. Each search's energies count from the lowest, in DFT, of a few forms of the layer alone, among them any lower one that it had itself made. These reactions were searched, unless a note says otherwise: the sort that is fastest on the clean face and up to two others, at the roomiest places that the layer leaves, and the likeliest of a few sorts of attack on the inhibitor. For each, the precursor was lowered into the layer from up to 24 starts, held with its bonds half made, and annealed. The lowest structures were climbed to saddles, or scanned along those bonds. Where the top was low, the precursor was also drawn back out by stages, to look for a higher point on its way in. DFT then converged the best path's top and its products, but didn't follow the path between them. A saddle has a negative curvature in DFT along the reacting bonds, and may have soft unstable motions besides. Where none was reached, the top is a structure that springs held, without the springs' energy, which can lie above or below the true saddle. Where the way in has a top too, the values are for the one whose free energy at 500 K is estimated to be higher, and each rate takes whichever is higher by its own method and temperature. One search or more was repeated with springs that keep the face's reacting atoms or the attacked inhibitor in place, as its first path had strayed. That can also bar a real path, such as one that pulls an atom out of the face. A second learned potential also annealed some of the best structures, and its structure is used where DFT found that clearly lower. Where that had lowered a saddle much, its products were also relaxed from there, and are given if they're clearly lower. A lower pose or path, or another reaction altogether, may exist.", "warnings": "The optimiser's points go through the program's interface for dynamics, which can warn of a trajectory's energy whenever the search jumps to an unrelated structure. A real change of electronic state at a given structure shows against its single point, and is then listed as a doubt.", "states": "All of these are r²SCAN+rVV10's, unless a key names another method. An atom's number is its place in the cell, and a bonded neighbour is any atom within about 1.3 times the sum of the covalent radii, which at a saddle can be a mere contact. Energies count from the surface before the step, with any arriving gas far away. A slab's gap and edges are those of the whole thin slab at its k-points, surface states and underside included, so they aren't the material's own. The dipole is the whole cell's, and is positive where its positive end is on top. The room above a site is the mean distance to the inhibitors' nearest heavy atom from points 1.5, 3 and 4.5 Å above it, each counted up to 6 Å. Positions are those of the precursor and the atoms that hold it, with the vacuum along +z.", "rates": "Rates are by transition-state theory, from each named method's energies on r²SCAN+rVV10's structures, with a value for each temperature. The spread is the range of the methods' logarithms. rev-vdW-DF2 and optB88-vdW are close kin, so their agreement shows little. Gases are ideal, with their translation, rigid rotation, symmetry number and spin. Calculated vibrations are r²SCAN+rVV10's harmonic ones, of the whole molecule and of the surface's light atoms that it engages. A small imaginary one counts as real, and any under 50 cm⁻¹ is raised to that. Estimated vibrations come from a rule of ours, which turns a gas's rigid motions into soft vibrations and is fitted to calculated ones, so their prefactors are only typical ones. On 919 calculated states, most of them outside that fit, it misses the free energy's thermal part by 12% on average (about 13-fold in a rate at 280 °C), and by far more with bulky ligands, so it's shifted to match a like calculated state where there is one. For a bulky precursor that is bonded or reacting on an insulator's layer, that shift instead comes from fits of ours to how tightly its structure is held, made on about 4,000 calculated states. With each face left out in turn, they miss those states' thermal part by 5% on average (about threefold in a rate at 250 °C). They're less sure in the most crowded states, and at a top that is no saddle. Every site is taken to cover 0.2 nm², to match the calculated one, to ignore its neighbours and to trap each molecule that strikes it while it's empty. Desorption follows from that by detailed balance. “At once” marks a constant over kT/h, about 10¹³ s⁻¹, where this theory fails and no spread is given. A reaction's rate is how fast an unreacted site is converted for good, if that were its only reaction. A product can fall back until its by-product leaves, or until a further step uses it up, which is assumed to take a second. Only the time that a site spends unreacted is counted, so a rate can exceed that step's. The rate includes the wait for a molecule, so it can't exceed the collisions, and methods that all reach that limit may still differ on the barrier. Tunnelling, other conformers and a weakly bound molecule's free gliding are left out, so the spread isn't the whole error. These are single steps on an ideal face, and not rates of growth."}, "known_errors": ["This method's transition states missed our check against measurements: r²SCAN+rVV10 put 18 of 19, mostly of small molecules on silicon and metals, lower against the gas than experiments do, and was off by 0.38 eV on average (76% of their mean size, or 3.7 decades in a rate at 250 °C), and rev-vdW-DF2 by 0.30 eV (59%). A second check judged r²SCAN+rVV10's mean errors by pass marks that we fixed beforehand. Its measurements are mostly of small molecules, and its desorptions mostly of weakly bound ones, near 200 K. The 55 free-energy barriers to desorption from metals were 22% off, mostly too high, which passes, but is no better than guessing one value for all (rev-vdW-DF2 was 30% off, mostly too low, and misses). Without Au and Ag r²SCAN+rVV10's error is 32%, which would miss. The 31 on bare oxides and graphite were 18% off, which passes (rev-vdW-DF2 was 29% off, and misses). The 20 prefactors of desorption were 1.5 decades off, mostly too high, which only just passes, but is no better than guessing one value for all. The 16 free-energy barriers to a first reaction on metals were 26% off, mostly too low, which misses (rev-vdW-DF2 was 26% off, mostly too low, and misses). The 14 free-energy barriers to a layer's decomposition on metals were 51% off, mostly too high, which misses, and is no better than guessing one value for all (rev-vdW-DF2 was 50% off, and misses). The worst was four times too high, in a perfect layer that left its fragments no free site, and 3 more layers gave no value. The 10 chances that a precursor reacts at a collision were 4.2 decades off, too high in 8, which misses, and is no better than guessing one value for all (rev-vdW-DF2 was 4.0 decades off, too high in 8, and misses). About half of those references are our estimates from the dose that saturates a face, whereas the calculation is for its best site. The 12 chances that H₂ or CH₄ reacts at a collision with a metal were 1.6 decades off, too high in 12, which passes (rev-vdW-DF2 was 1.0 decades off, too high in 10, and passes). The 43 full layers' densities were 27% off, which misses. On metals the outcome was right for 42 of 43 molecules that react on heating, and 18 of 27 that leave whole, which misses. Another 5 of its slowest cases hadn't ended. No rate was checked for a precursor of Mo, Ru or Hf, on a native oxide, or for any precursor on a layer.", "The layer is one packing in a small periodic cell, on an ideal slab, and a missing molecule repeats in every cell. A real layer has a range of gaps, and boundaries and dirt, and can spread aside to make room. A co-reactant can also change it, as by hydrolysing a silane's remaining ligands. So these numbers don't say whether a real film grows. No barrier in a layer has been checked against a measurement.", "Forty cases on layers were searched again, from another seed and with twice the effort. In r²SCAN+rVV10, 76 bound states moved by 0.06 eV on average (5% of the binding), and three were lower by 0.2 to 0.9 eV. 126 reactions' tops moved by 0.15 eV (13% of their mean distance from the gas's level): 12 were lower by 0.2 to 1.3 eV, and 14 higher by 0.2 to 1.0. So the fastest rate at 250 °C moved over a hundredfold on 17 of 75 faces. Both searches share their potentials and their rules for sites, and can miss the same path.", "Outside the rates, energies are electronic ones, extrapolated to no smearing, with no zero-point, thermal or entropy terms and no spin–orbit coupling. They hold for this slab and coverage, and the slab's size wasn't varied for this case.", "These are calculated steps on ideal slabs, and no forecast of whether or where a film grows, even where the methods agree. A rule that we built on such steps called 22 of 50 published cases of selective deposition rightly (44%), where always saying “no selectivity” gets 25.", "The Ta₂O₅ slab isn't in its lowest form. The values here count from the slab as it was prepared, unless they say otherwise."], "doubts": ["This is one patch of 1.3 nm² of one glass, whose sites differ from each other and from other patches'."], "on_the_full_layer": {"the_layer_alone": {"room_above_the_roomiest_site_Å": 2.5, "gap_eV": {"r²SCAN+rVV10": 3.67, "HSE06-D3(BJ)": 4.79}, "band_edges_from_the_vacuum_eV": {"r²SCAN+rVV10": {"highest_filled": -6.06, "lowest_empty": -2.4}, "HSE06-D3(BJ)": {"highest_filled": -6.81, "lowest_empty": -2.02}}, "dipole_e_Å": 0.79}, "binding": {"value": {"quantity": "adsorption energy of the whole precursor, which is negative where it binds", "eV": {"r²SCAN+rVV10": -0.72, "HSE06-D3(BJ)": -0.72, "optB88-vdW": -0.98, "rev-vdW-DF2": -0.63, "ωB97M-V": -0.83}, "agreement": "The slab's 5 methods with dispersion agree on the sign, and span 0.35 eV, or 49% of r²SCAN+rVV10's value."}, "held_by": "no bond or hydrogen bond, going by distances", "shortest_distances_Å": {"its Hf to an inhibitor's H": 3.17}, "height_of_its_Hf_above_the_undisturbed_layer's_highest_heavy_atom_Å": 2.0, "bader_charge_of_the_bound_molecule_e": 0.03}, "reactions": [{"sort": "an attack at the inhibitor's own O–H", "equation": "[C₄H₉O₃P]H* + Hf(NMe₂)₄ → [C₄H₉O₃P]Hf(NMe₂)₃* + HNMe₂"}], "not_searched": ["The layer leaves no site for exchange of its NMe₂ with the face's O–H.", "The layer leaves no site for a reaction in which the face's O–H bond parts.", "The clean face's reaction Hf(NMe₂)₄ → Hf(NMe₂)₃* + NMe₂* wasn't searched here."], "rates": {"celsius": [150, 250, 350], "gas_pressure_Pa": 10, "log10_collisions_with_a_site_per_second": [4.1, 4.1, 4.0], "the_whole_molecule": {"vibrations": "estimated", "entropy_of_adsorption_J_per_mol_K_at_250_C_and_1_bar": -215, "desorption": {"log10_rate_constant_per_second": {"r²SCAN+rVV10": [11.8, "at once", "at once"], "rev-vdW-DF2": [12.9, "at once", "at once"], "optB88-vdW": [8.7, 10.7, 12.0], "HSE06-D3(BJ)": [11.8, "at once", "at once"], "ωB97M-V": [10.5, 12.2, "at once"], "spread": [4.2, null, null]}}, "log10_share_of_sites_taken_if_it_did_not_react": {"r²SCAN+rVV10": [-7.7, -9.1, -10.1], "rev-vdW-DF2": [-8.8, -10.0, -10.9], "optB88-vdW": [-4.6, -6.6, -8.0], "HSE06-D3(BJ)": [-7.7, -9.2, -10.1], "ωB97M-V": [-6.4, -8.1, -9.2], "spread": [4.2, 3.4, 2.9]}}, "reactions": [{"equation": "[C₄H₉O₃P]H* + Hf(NMe₂)₄ → [C₄H₉O₃P]Hf(NMe₂)₃* + HNMe₂, where the inhibitor's group is in square brackets", "vibrations": "calculated and estimated", "over_its_transition_state_from_the_bound_molecule": {"log10_prefactor_per_second_at_250_C": 10.9, "arrhenius_activation_energy_eV_at_250_C": {"r²SCAN+rVV10": 0.93, "rev-vdW-DF2": 1.09, "optB88-vdW": 0.98, "HSE06-D3(BJ)": 1.14, "ωB97M-V": 0.94}, "log10_rate_constant_per_second": {"r²SCAN+rVV10": [-0.2, 1.9, 3.4], "rev-vdW-DF2": [-2.1, 0.4, 2.0], "optB88-vdW": [-0.8, 1.4, 3.0], "HSE06-D3(BJ)": [-2.7, -0.1, 1.6], "ωB97M-V": [-0.4, 1.8, 3.2], "spread": [2.5, 2.0, 1.8]}}, "log10_reverse_rate_constant_per_second": {"r²SCAN+rVV10": ["at once", "at once", "at once"], "rev-vdW-DF2": ["at once", "at once", "at once"], "optB88-vdW": ["at once", "at once", "at once"], "HSE06-D3(BJ)": ["at once", "at once", "at once"], "ωB97M-V": ["at once", "at once", "at once"]}, "log10_chance_that_a_colliding_molecule_reacts_before_it_leaves": {"r²SCAN+rVV10": [-16.4, -15.5, -14.8], "rev-vdW-DF2": [-21.7, -19.8, -18.4], "optB88-vdW": [-15.1, -14.4, -13.9], "HSE06-D3(BJ)": [-19.9, -18.3, -17.2], "ωB97M-V": [-12.1, -12.0, -11.9], "spread": [9.6, 7.8, 6.5]}, "log10_rate_per_site_per_second": {"r²SCAN+rVV10": [-12.3, -11.4, -10.7], "rev-vdW-DF2": [-17.6, -15.7, -14.4], "optB88-vdW": [-11.0, -10.3, -9.9], "HSE06-D3(BJ)": [-15.8, -14.2, -13.1], "ωB97M-V": [-8.0, -7.9, -7.8], "spread": [9.6, 7.8, 6.6]}}]}}, "on_the_layer_with_one_molecule_missing": {"the_layer_alone": {"room_above_the_roomiest_site_Å": 3.0, "gap_eV": {"r²SCAN+rVV10": 3.67, "HSE06-D3(BJ)": 4.79}, "band_edges_from_the_vacuum_eV": {"r²SCAN+rVV10": {"highest_filled": -6.39, "lowest_empty": -2.72}, "HSE06-D3(BJ)": {"highest_filled": -7.17, "lowest_empty": -2.38}}, "dipole_e_Å": 0.54}, "binding": {"value": {"quantity": "adsorption energy of the whole precursor, which is negative where it binds", "eV": {"r²SCAN+rVV10": -0.9, "HSE06-D3(BJ)": -0.88, "optB88-vdW": -1.2, "rev-vdW-DF2": -0.72}, "agreement": "The slab's 4 methods with dispersion agree on the sign, and span 0.48 eV, or 53% of r²SCAN+rVV10's value."}, "held_by": "hydrogen bonding of its N to an inhibitor's H", "shortest_distances_Å": {"its N to an inhibitor's H": 1.65}, "height_of_its_Hf_above_the_undisturbed_layer's_highest_heavy_atom_Å": 0.1, "bader_charge_of_the_bound_molecule_e": 0.11, "notes_on_the_results": {"doubts": ["The search met a form of the layer that lies 0.26 eV below the one that it was given, and its energies count from that."]}}, "reactions": [{"sort": "exchange of its NMe₂ with the face's O–H", "equation": "O–H* + Hf(NMe₂)₄ → O–Hf(NMe₂)₃* + HNMe₂"}, {"sort": "an attack at the inhibitor's own O–H", "equation": "[C₄H₉O₃P]H* + Hf(NMe₂)₄ → [C₄H₉O₃P]Hf(NMe₂)₃* + HNMe₂", "outcome": "DFT converged a saddle, which in the learned potential leads from the whole precursor to the products. On the way in between the inhibitors, the potential found no hump that lay above both its own top of the reaction and a level 1.1 eV under the gas.", "values": [{"quantity": "energy of the saddle, from the layer and the gas apart", "eV": {"r²SCAN+rVV10": -0.9, "HSE06-D3(BJ)": -0.87, "optB88-vdW": -1.18, "rev-vdW-DF2": -0.71}, "agreement": "The slab's 4 methods with dispersion agree on the sign, and span 0.47 eV, or 52% of r²SCAN+rVV10's value."}, {"quantity": "barrier, from the bound precursor to the saddle", "eV": {"r²SCAN+rVV10": 0.0, "HSE06-D3(BJ)": 0.02, "optB88-vdW": 0.02, "rev-vdW-DF2": 0.01}, "agreement": "The slab's 4 methods with dispersion span 0.02 eV."}, {"quantity": "reaction energy with all the products on the surface, from the layer and the gas apart", "eV": {"r²SCAN+rVV10": -1.96, "HSE06-D3(BJ)": -1.85, "optB88-vdW": -2.1, "rev-vdW-DF2": -1.51}, "agreement": "The slab's 4 methods with dispersion agree on the sign, and span 0.59 eV, or 30% of r²SCAN+rVV10's value."}, {"quantity": "reaction energy with its last product in the gas, from the layer and the gas apart", "eV": {"r²SCAN+rVV10": -1.37, "HSE06-D3(BJ)": -1.42, "optB88-vdW": -1.53, "rev-vdW-DF2": -1.14}, "agreement": "The slab's 4 methods with dispersion agree on the sign, and span 0.39 eV, or 28% of r²SCAN+rVV10's value."}], "states": [{"state": "the reaction's top", "energy_eV": -0.9, "lengths_Å": {"H146–N185": 1.44, "Hf183–O136": 3.53, "O136–H146": 1.11, "Hf183–N185": 2.14}, "height_of_its_Hf_above_the_undisturbed_layer's_highest_heavy_atom_Å": 0.0, "bonded_neighbours_Å": {"O136": "H146 1.11, P133 1.55", "H146": "O136 1.11", "Hf183": "N212 2.01, N194 2.01, N203 2.03, N185 2.14, C211 2.86", "N185": "C184 1.47, C186 1.47, Hf183 2.14"}, "bader_charges_e": {"O136": -1.49, "H146": 0.6, "Hf183": 2.4, "N185": -1.26}, "gap_eV": {"r²SCAN+rVV10": 2.91, "HSE06-D3(BJ)": 3.87}, "dipole_e_Å": 1.1}, {"state": "the products on the surface", "energy_eV": -1.96, "lengths_Å": {"H146–N185": 1.02, "Hf183–O136": 2.14, "O136–H146": 2.26, "Hf183–N185": 2.35}, "height_of_its_Hf_above_the_undisturbed_layer's_highest_heavy_atom_Å": -1.4, "bonded_neighbours_Å": {"O136": "P133 1.53, Hf183 2.14", "H146": "N185 1.02", "Hf183": "N212 2.01, N203 2.03, N194 2.06, N185 2.35, O136 2.14", "N185": "H146 1.02, C184 1.47, C186 1.47, Hf183 2.35"}, "bader_charges_e": {"O136": -1.55, "H146": 0.41, "Hf183": 2.48, "N185": -1.13}, "gap_eV": {"r²SCAN+rVV10": 2.05, "HSE06-D3(BJ)": 2.98}, "dipole_e_Å": 0.63}, {"state": "the surface without what leaves", "energy_eV": -1.37, "lengths_Å": {"Hf183–O136": 2.02}, "height_of_its_Hf_above_the_undisturbed_layer's_highest_heavy_atom_Å": -1.4, "bonded_neighbours_Å": {"O136": "P133 1.55, Hf183 2.02", "Hf183": "N194 2.00, N212 2.00, N203 2.01, O136 2.02"}, "bader_charges_e": {"O136": -1.53, "Hf183": 2.44}, "gap_eV": {"r²SCAN+rVV10": 2.91, "HSE06-D3(BJ)": 3.87}, "dipole_e_Å": 0.87}], "positions_Å": {"the reaction's top": "P133 9.28 1.16 18.09; O136 9.24 1.28 19.63; H146 8.88 0.51 20.34; Hf183 9.66 0.39 23.02; C184 8.10 -1.60 21.22; N185 8.29 -0.17 21.46; C186 6.99 0.51 21.36; H187 7.27 -1.98 21.83; H188 7.87 -1.80 20.17; H189 8.99 -2.17 21.49; H190 6.53 0.31 20.39; H191 7.12 1.59 21.44; H192 6.30 0.18 22.15; C193 11.03 -1.82 24.87; N194 9.89 -1.17 24.26; C195 8.63 -1.77 24.68; H196 10.97 -1.78 25.96; H197 11.09 -2.88 24.58; H198 11.95 -1.33 24.55; H199 7.78 -1.25 24.22; H200 8.50 -1.71 25.77; H201 8.57 -2.82 24.39; C202 12.15 2.15 23.23; N203 11.51 1.05 22.53; C204 12.33 0.60 21.42; H205 11.52 2.51 24.04; H206 12.37 2.99 22.56; H207 13.11 1.83 23.67; H208 11.92 -0.30 20.96; H209 12.42 1.36 20.63; H210 13.35 0.36 21.76; C211 8.61 3.03 23.33; N212 8.74 1.81 24.10; C213 8.16 1.91 25.41; H214 9.09 2.94 22.34; H215 7.56 3.29 23.16; H216 9.10 3.89 23.83; H217 8.29 0.98 25.96; H218 8.62 2.72 26.00; H219 7.08 2.13 25.36"}, "notes_on_the_results": {"doubts": ["The search met a form of the layer that lies 0.26 eV below the one that it was given, and its energies count from that."]}}], "not_searched": ["The layer leaves no site for a reaction in which the face's O–H bond parts.", "The clean face's reaction Hf(NMe₂)₄ → Hf(NMe₂)₃* + NMe₂* wasn't searched here."], "rates": {"celsius": [150, 250, 350], "gas_pressure_Pa": 10, "log10_collisions_with_a_site_per_second": [4.1, 4.1, 4.0], "the_whole_molecule": {"vibrations": "estimated", "entropy_of_adsorption_J_per_mol_K_at_250_C_and_1_bar": -215, "desorption": {"log10_prefactor_per_second_at_250_C": 19.1, "arrhenius_activation_energy_eV_at_250_C": {"r²SCAN+rVV10": 0.79, "optB88-vdW": 1.08, "HSE06-D3(BJ)": 0.77}, "log10_rate_constant_per_second": {"r²SCAN+rVV10": [9.7, 11.5, 12.7], "rev-vdW-DF2": [11.8, "at once", "at once"], "optB88-vdW": [6.2, 8.7, 10.3], "HSE06-D3(BJ)": [9.9, 11.7, 12.8], "spread": [5.6, null, null]}}, "log10_share_of_sites_taken_if_it_did_not_react": {"r²SCAN+rVV10": [-5.6, -7.4, -8.7], "rev-vdW-DF2": [-7.7, -9.2, -10.1], "optB88-vdW": [-2.0, -4.6, -6.3], "HSE06-D3(BJ)": [-5.8, -7.6, -8.8], "spread": [5.7, 4.6, 3.8]}}, "reactions": [{"equation": "O–H* + Hf(NMe₂)₄ → O–Hf(NMe₂)₃* + HNMe₂"}, {"equation": "[C₄H₉O₃P]H* + Hf(NMe₂)₄ → [C₄H₉O₃P]Hf(NMe₂)₃* + HNMe₂, where the inhibitor's group is in square brackets", "vibrations": "calculated and estimated", "over_its_transition_state_from_the_bound_molecule": {"log10_prefactor_per_second_at_250_C": 10.7, "log10_rate_constant_per_second": {"r²SCAN+rVV10": [11.3, 11.2, 11.1], "rev-vdW-DF2": [11.2, 11.1, 11.0], "optB88-vdW": [11.2, 11.1, 11.0], "HSE06-D3(BJ)": [11.1, 11.0, 11.0], "spread": [0.2, 0.2, 0.1]}}, "log10_reverse_rate_constant_per_second": {"r²SCAN+rVV10": [3.1, 5.3, 6.8], "rev-vdW-DF2": [6.2, 7.8, 8.9], "optB88-vdW": [4.8, 6.7, 8.0], "HSE06-D3(BJ)": [4.0, 6.0, 7.4], "spread": [3.1, 2.5, 2.1]}, "desorption_of_its_by_product": "at once", "log10_chance_that_a_colliding_molecule_reacts_before_it_leaves": {"r²SCAN+rVV10": [0.0, -0.5, -1.6], "rev-vdW-DF2": [-0.7, -2.1, -3.1], "optB88-vdW": [0.0, 0.0, -0.1], "HSE06-D3(BJ)": [0.0, -0.7, -1.9], "spread": [0.7, 2.1, 3.0]}, "log10_rate_per_site_per_second_if_it_were_the_only_reaction": {"r²SCAN+rVV10": [4.1, 3.6, 2.4], "rev-vdW-DF2": [3.4, 2.0, 0.9], "optB88-vdW": [4.1, 4.1, 4.0], "HSE06-D3(BJ)": [4.1, 3.4, 2.2], "spread": [0.7, 2.1, 3.1]}}]}}, "run_times": ["annealing of the layer with the learned potential PET-MAD and D3(BJ), 2 runs (182 to 198 atoms): 855 to 1,331 s each on 16 vCPUs (Intel Xeon).", "search for the precursor's poses on the layer with the learned potential PET-MAD and D3(BJ), 2 runs (219 to 235 atoms): 908 to 1,432 s each on 16 vCPUs (AMD EPYC, Intel Xeon).", "search for the precursor's reaction in the layer with the learned potential PET-MAD and D3(BJ), 4 runs (219 to 235 atoms): 3,622 to 5,894 s each on 16 vCPUs (AMD EPYC, Intel Xeon).", "r²SCAN+rVV10 relaxation of a molecule in the DFT code, with the learned potential PET-MAD choosing the steps (37 atoms): 101 s on 16 vCPUs (AMD EPYC).", "r²SCAN+rVV10 single point of a molecule in the DFT code, with a search for lower electronic states (37 atoms): 54 s on 16 vCPUs (AMD EPYC).", "r²SCAN+rVV10 relaxation, with the learned potential PET-MAD choosing the steps, 18 runs (182 to 235 atoms): 32 to 415 s each on 16 vCPUs (AMD EPYC, Intel Xeon).", "anneals by molecular dynamics, and relaxations with a learned potential, and not DFT, 4 runs (219 to 235 atoms): 83 to 190 s each on one shared H100.", "r²SCAN+rVV10 single point, with a search for lower electronic states, 13 runs (182 to 235 atoms): 152 to 812 s each on 16 vCPUs (AMD EPYC, Intel Xeon).", "r²SCAN+rVV10 search for a saddle in the DFT code, with the learned potential PET-MAD choosing the steps, 4 runs (219 to 235 atoms): 187 to 1,065 s each on 16 vCPUs (Intel Xeon).", "r²SCAN+rVV10 relaxation of a molecule in the DFT code, with the learned potential PET-MAD choosing the steps (10 atoms): 20 s on 8 vCPUs (AMD EPYC).", "r²SCAN+rVV10 single point of a molecule in the DFT code, with a search for lower electronic states (10 atoms): 21 s on 8 vCPUs (AMD EPYC).", "rev-vdW-DF2 single point, with a search for lower electronic states, 4 runs (182 to 225 atoms): 65 to 78 s each on 16 vCPUs (AMD EPYC).", "optB88-vdW single point, with a search for lower electronic states, 4 runs (182 to 225 atoms): 109 to 276 s each on 16 vCPUs (AMD EPYC, Intel Xeon).", "HSE06-D3(BJ) single point, with a search for lower electronic states, 4 runs (182 to 225 atoms): 545 to 964 s each on 16 vCPUs (AMD EPYC, Intel Xeon).", "ωB97M-V single point, with a search for lower electronic states, 2 runs (198 to 225 atoms): 2,001 to 3,173 s each on 16 vCPUs (AMD EPYC, Intel Xeon).", "rev-vdW-DF2 single point of a molecule in the DFT code, with a search for lower electronic states (37 atoms): 31 s on 16 vCPUs (AMD EPYC).", "optB88-vdW single point of a molecule in the DFT code, with a search for lower electronic states (37 atoms): 23 s on 16 vCPUs (AMD EPYC).", "HSE06-D3(BJ) single point of a molecule in the DFT code, with a search for lower electronic states (37 atoms): 22 s on one H200.", "ωB97M-V single point of a molecule in the DFT code, with a search for lower electronic states (37 atoms): 55 s on one H200.", "rev-vdW-DF2 single point of a molecule in the DFT code, with a search for lower electronic states (10 atoms): 14 s on 8 vCPUs (AMD EPYC).", "optB88-vdW single point of a molecule in the DFT code, with a search for lower electronic states (10 atoms): 15 s on 8 vCPUs (AMD EPYC).", "HSE06-D3(BJ) single point of a molecule in the DFT code, with a search for lower electronic states (10 atoms): 18 s on 8 vCPUs (AMD EPYC).", "ωB97M-V single point of a molecule in the DFT code, with a search for lower electronic states (10 atoms): 42 s on 8 vCPUs (AMD EPYC).", "rev-vdW-DF2 single points on 4 structures in the DFT code, with a search for lower electronic states (235 atoms): 412 s on 16 vCPUs (AMD EPYC).", "optB88-vdW single points on 4 structures in the DFT code, with a search for lower electronic states (235 atoms): 368 s on 16 vCPUs (AMD EPYC).", "HSE06-D3(BJ) single points on 4 structures in the DFT code, with a search for lower electronic states (235 atoms): 8,371 s on 16 vCPUs (Intel Xeon).", "ωB97M-V single points on 4 structures in the DFT code, with a search for lower electronic states (235 atoms): 25,811 s on 16 vCPUs (Intel Xeon).", "r²SCAN+rVV10 force constants by finite differences in the DFT code, 9 runs (37 to 235 atoms): 237 to 2,914 s each on 16 vCPUs (AMD EPYC, Intel Xeon).", "r²SCAN+rVV10 held relaxation, with the learned potential PET-MAD choosing the steps (219 atoms): 276 s on 16 vCPUs (Intel Xeon).", "rev-vdW-DF2 single points on 5 structures in the DFT code, with a search for lower electronic states (219 atoms): 407 s on 16 vCPUs (AMD EPYC).", "optB88-vdW single points on 5 structures in the DFT code, with a search for lower electronic states (219 atoms): 440 s on 16 vCPUs (AMD EPYC).", "HSE06-D3(BJ) single points on 5 structures in the DFT code, with a search for lower electronic states (219 atoms): 5,756 s on 16 vCPUs (Intel Xeon)."]}